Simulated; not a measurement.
{"formula": "Zr3NbN4", "space_group": "R-3m", "property": "orbital make-up of the electronic states", "method": {"name": "r²SCAN, with Löwdin's projections of the states", "program": "our DFT code", "known_error": "In our tests on 61 crystals, our DFT code and VASP agreed within 0.05 eV on a centre and 1 point on a share nine times in ten, but another choice of orbitals often changes a share by 10 to 60% of itself, and typically moves a centre by 0.1 eV, or by 0.3 for an early metal's d and 0.7 for a metal's p."}, "notes": ["Our DFT code projects the states on free atoms' orbitals, made orthogonal by Löwdin's method, and our own script averages over energy, so counts and shares are approximate.", "A shell's centre is the mean energy of the middle 80% of its filled states, over all its element's atoms, and its marks are the means around their 10% and 90% points. Its count includes its share of the bonds, so a formally empty shell has one too.", "What a shell has below the lowest energy that is counted, as in the 2s bands of N, O and F, is left out, so its count can be short.", "Energies are from the Fermi level, and states are counted down to −12 eV. A shell may have gaps between its marks, so its centre is a mean and needn't be a level. Weight in a distant band can pull a mark far out, and the centre too.", "Densities of states are of both spins, and are converged to about 5%, except beside narrow peaks and in dips. Those at the Fermi level are averaged over about 0.1 eV, so beside a steep edge they take in its tail.", "The rest of the states lies in shells that aren't named, such as most elements' outer s, or in no orbital, as between the atoms. Most metals' empty p shells aren't projected on, so their neighbours' counts and shares take in part of that weight."], "values": {"filled_shells": {"Zr 4d": {"electrons_per_atom": 2.4, "centre_eV": -4.45, "lower_mark_eV": -6.9, "upper_mark_eV": -0.6}, "Nb 4d": {"electrons_per_atom": 3.5, "centre_eV": -4.06, "lower_mark_eV": -7.1, "upper_mark_eV": -0.5}, "N 2p": {"electrons_per_atom": 4.1, "centre_eV": -5.59, "lower_mark_eV": -7.1, "upper_mark_eV": -3.6}}, "states_at_the_fermi_level_per_eV_per_atom": 0.35, "mean_states_per_eV_per_atom_in_ranges_from_the_fermi_level": {"−1.5 to 0 eV": 0.27, "−0.3 to 0 eV": 0.32, "0 to 0.3 eV": 0.37, "0 to 1.5 eV": 0.44}, "shares_at_the_fermi_level_percent": {"Zr 4d": 52, "Nb 4d": 27, "N 2p": 18, "the rest": 4}, "states_at_the_fermi_level_per_eV_per_atom_of_its_element": {"Zr 4d": 0.48, "Nb 4d": 0.74, "N 2p": 0.12}}, "structure": {"cell": {"a": 3.219, "c": 31.3}, "sites": [["Zr", "3a", 0, 0, 0], ["Zr", "6c", 0, 0, 0.248], ["Nb", "3b", 0, 0, 0.5], ["N", "6c", 0, 0, 0.1266], ["N", "6c", 0, 0, 0.3763]], "relaxed_in": "r²SCAN", "starting_structure": "a calculated one from the Alexandria database"}, "ground_state": {"method": "r²SCAN", "program": "our DFT code", "energy_above_hull_meV_per_atom": 67, "magnetic_order": "none"}, "notes_on_the_results": {"notes": ["Within 1.5 eV of the Fermi level the density of states, per eV and atom and averaged over about 0.1 eV, is highest (0.59) at the upper end of that range. Within 1.5 eV of the Fermi level it is lowest (0.20) at −1.35 eV."]}, "run_times": {"this_property": ["Our DFT code, r²SCAN single point with density of states (8 atoms, 13×13×13 k-mesh, 24×24×24 k-mesh for the density of states): 27 s on 16 vCPUs (AMD EPYC)."]}}